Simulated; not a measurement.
{"property": "how strain changes a hop's barrier", "host": "cuprite Cu2O", "formula": "Cu2O", "defect": "an interstitial Ca", "symbol": "Ca_i", "method": "Plane-wave PAW DFT, in a supercell of 120 sites with one k-point away from Γ, Gaussian smearing of 0.01 eV and no symmetry, at 0 K and without vibrations, dispersion or spin–orbit coupling. The starts are the lowest form and the highest saddle of the lowest path for long-range travel that a search with elastic bands had found in r²SCAN, without strain and with an older build. r²SCAN relaxed the atoms to 0.005 eV/Å without strain, and to 0.01 at each strain of the series. The saddle, to twice those forces, came from a minimum-mode search that tested its curvature and order once but not its ends, and was mostly followed by relaxations across that mode and our own Newton steps along it. HSE06, PBEsol and DD-r²SCAN each moved the atoms again, without strain. Each method has its own lattice and elastic constants, and its cutoff's middle is 570 eV in r²SCAN, 510 eV in HSE06, 510 eV in PBEsol and 570 eV in DD-r²SCAN. DD-r²SCAN is a dielectric-dependent global hybrid on r²SCAN, whose 12.1% of exact exchange is the inverse of r²SCAN's optical permittivity. Each relaxed cell was searched for lower electronic states. A strained one starts from the unstrained structure and magnetic order, so another form may come lower under strain. Dipoles come from the stress less the perfect supercell's, averaged over the defect's own symmetry. Charged formation energies have Kumagai and Oba's correction, with r²SCAN's static permittivity and its slope in the strain. Their dipoles take the band edge's own slope, in place of the program's estimated offset. A barrier is a plain difference of energies.", "known_error": "This kind missed its check against measurements. The main methods missed five measured migration volumes, all small, by 93% of their mean size on average. Only one was in a host with a gap, germanium, where r²SCAN has the right sign but over twice the size. No saddle's anisotropy was checked. A migration volume can depend on the supercell's size, mostly in oxides and Ge. In r²SCAN a larger supercell changed 13 of 77 migration volumes by over 10% and 0.5 Å³, with a median of 19% among those. Ten of them were among the 32 in oxides, and two among the five in Ge.", "definitions": "Strain and stress are positive in tension. The conventional cell's a lies along x and its b in the plane of x and y, and tensors are listed as xx, yy, zz, yz, xz and xy. The elastic dipole is minus the formation energy's slope in the strain, with the atoms' chemical potentials fixed. The relaxation volume is that energy's slope in the pressure, where 1 Å³ is 6.24 meV/GPa. It's the crystal's change of volume at a fixed number of sites. An atom's listed neighbours are only its nearest, and may leave out bonds that are over about a tenth longer. A charged defect's values depend on where its electrons go, and have the Fermi level tied to the valence band's top unless they name the conduction band. Where a strain splits either edge, dipoles and slopes take its mean. The barrier is the saddle's energy over the lowest form's, which needn't lie beside it, and leaves out the defect's formation. The migration dipole is the saddle's less the mean over the lowest form's orientations, and a positive migration volume means that pressure raises the barrier. Under biaxial strain the crystal is a film on the named plane with a free face, and under uniaxial stress a bar along the named direction with free sides, both by linear elasticity. Slopes are for the printed orientation under each equivalent plane or direction. The series takes at each sign the one that lowers the energy most, as if the defect could turn, and does so for the form and the saddle separately, so it gives the easiest copy of this hop, which needn't be enough for long-range travel. The barrier's slopes hold only while a strain splits the lowest form's orientations by less than kT.", "notes": ["The search for this path had a lower r²SCAN barrier in a larger supercell, so the barrier here, and any rate from it, probably depends on the cell's size.", "Another saddle on the path lay within 0.15 eV of this one, and could become the highest under strain.", "Another form lay within 0.15 eV of the lowest, and could fall below it under strain.", "This charge needn't be the stable one at a given Fermi level.", "HSE06 has no value for the saddle, since an atom moved 0.61 Å from r²SCAN's structure.", "DD-r²SCAN has no value for the saddle, since an atom moved 0.56 Å from r²SCAN's structure.", "At a biaxial strain of +1% in r²SCAN, the saddle may have changed its form, as an atom moved 0.57 Å and its energy is 33 meV lower than the stresses account for.", "At a biaxial strain of +2% in r²SCAN, the saddle may have changed its form, as an atom moved 0.55 Å.", "At a uniaxial strain of +1% in r²SCAN, the saddle may have changed its form, as an atom moved 0.58 Å and its energy is 42 meV lower than the stresses account for.", "The series has no value for the saddle at a volume change of +1.5%, since the search left this saddle."], "host_crystal": {"space_group": "Pn-3m", "a_b_c_Å": {"r²SCAN": [4.247, 4.247, 4.247], "HSE06": [4.282, 4.282, 4.282], "PBEsol": [4.224, 4.224, 4.224], "DD-r²SCAN": [4.249, 4.249, 4.249]}, "volume_per_atom_Å3": {"r²SCAN": 12.77, "HSE06": 13.08, "PBEsol": 12.56, "DD-r²SCAN": 12.78}, "bulk_modulus_GPa": {"r²SCAN": 128, "HSE06": 114, "PBEsol": 132, "DD-r²SCAN": 126}, "elastic_constants_in_r²SCAN_GPa": {"C11": 140, "C12": 122, "C44": 6}, "band_gap_eV": {"r²SCAN": 0.79, "HSE06": 1.97, "PBEsol": 0.56, "DD-r²SCAN": 1.83}, "gap_under_pressure_meV_per_GPa": {"r²SCAN": 18.2, "HSE06": 23.9, "PBEsol": 18.3, "DD-r²SCAN": 20.7}}, "lowest_form": {"charge": 2, "net_spin_μB": 0, "structure_in_r²SCAN": {"point_group_within_0.1_Å": "1", "in_words": "One Ca lies between the sites, with 4 O at 2.20 to 2.37 Å and 6 Cu at 2.82 to 3.02 Å. One Cu lies between the sites, with 2 O at 2.00 to 2.02 Å, 1 Cu at 2.35 Å, 4 Cu at 2.54 to 2.67 Å and 1 Ca at 2.82 Å. One Cu lies between the sites, with 2 O at 1.90 Å and 5 Cu at 2.41 to 2.49 Å. A site of Cu, which in the perfect crystal has 2 neighbours at a mean 1.84 Å, is empty, with 2 O at 1.63 to 1.71 Å from its middle. A site of Cu, which in the perfect crystal has 2 neighbours at a mean 1.84 Å, is empty, with 2 O at 1.91 to 2.01 Å from its middle. The host's other largest moves are Cu by 0.44 Å, Cu by 0.43 Å, Cu by 0.37 Å and O by 0.35 Å.", "nearest_atoms_Å": ["Cu 2.08 -0.06 1.60", "Ca 0.08 0.04 -0.38", "Cu -2.83 0.09 -1.14", "O 0.29 -0.98 1.75", "O 2.18 1.00 -0.10", "O -1.83 1.19 0.04", "O -3.88 -1.10 -2.19", "O 0.36 -1.18 -2.19", "Cu 3.71 -0.08 3.29", "Cu -2.82 2.49 -0.93", "Cu -2.89 -0.18 -3.55", "Cu -2.85 0.18 1.29", "Cu -5.25 -0.15 -1.21", "Cu -2.91 -2.40 -1.20", "Cu 1.26 -2.05 2.94", "Cu 3.36 2.04 0.91", "Cu 3.58 -2.11 1.05", "Cu 1.46 2.03 3.15", "Cu 1.56 2.41 -1.19", "Cu 1.51 -2.35 -1.32"]}, "Bader_charges_and_volumes_in_r²SCAN": "Ca +1.51 e and 12.4 Å³; Cu +0.44 e and 12.6 Å³; Cu +0.43 e and 13.9 Å³; the perfect host's Cu +0.57 e and 13.9 Å³; the perfect host's O -1.15 e and 10.5 Å³", "elastic_dipole_eV": {"r²SCAN": [7.1, 7.5, 7.0, 0.9, 1.0, 0.2], "HSE06": [8.5, 9.9, 8.8, 0.6, -0.1, -0.3], "PBEsol": [5.7, 6.0, 5.4, 1.2, 1.5, 0.4], "DD-r²SCAN": [8.1, 9.0, 8.2, 0.7, 0.5, -0.1]}, "relaxation_volume_Å3": {"r²SCAN": 9.0, "HSE06": 12.8, "PBEsol": 7.0, "DD-r²SCAN": 10.7}, "relaxation_volume_with_the_Fermi_level_at_the_conduction_band_Å3": {"r²SCAN": 14.8, "HSE06": 20.4, "PBEsol": 12.8, "DD-r²SCAN": 17.3}}, "saddle": {"charge": 2, "net_spin_μB": 0, "structure_in_r²SCAN": {"point_group_within_0.1_Å": "1", "in_words": "One Ca lies between the sites, with 3 O at 2.24 to 2.27 Å, 2 O at 2.54 to 2.65 Å, 4 Cu at 2.75 to 2.86 Å and 2 Cu at 3.08 to 3.09 Å. One Cu lies between the sites, with 2 O at 1.97 to 1.98 Å, 5 Cu at 2.37 to 2.74 Å and 1 Ca at 2.79 Å. One Cu lies between the sites, with 2 O at 1.99 Å, 1 Cu at 2.35 Å, 4 Cu at 2.50 to 2.68 Å and 1 Ca at 2.78 Å. A site of Cu, which in the perfect crystal has 2 neighbours at a mean 1.84 Å, is empty, with 1 O at 1.52 Å and 1 O at 1.88 Å from its middle. A site of Cu, which in the perfect crystal has 2 neighbours at a mean 1.84 Å, is empty, with 1 O at 1.52 Å and 1 O at 1.84 Å from its middle. A site of Cu, which in the perfect crystal has 2 neighbours at a mean 1.84 Å, is empty, with 1 O at 1.58 Å and 1 O at 1.95 Å from its middle. In all, the count of empty sites is 3, and that of guests and atoms off their own sites 4. The host's other largest moves are Cu by 0.55 Å, O by 0.47 Å, O by 0.46 Å and Cu by 0.41 Å.", "nearest_atoms_Å": ["Cu 1.47 -0.79 1.89", "Cu 1.46 1.99 -0.74", "Cu -2.74 -1.04 -0.96", "Ca -0.32 -0.05 -0.11", "O -0.34 -1.57 2.06", "O -0.34 2.03 -1.56", "O -0.49 -1.66 -1.66", "O 1.84 0.36 0.34", "O -2.48 0.39 0.40", "Cu 3.09 3.68 -0.71", "Cu 3.05 -0.81 3.66", "Cu -3.77 -3.16 -0.80", "Cu 0.58 3.23 -2.73", "Cu 0.58 -2.72 3.25", "Cu 2.92 -2.83 1.41", "Cu 2.88 1.36 -2.81", "Cu 2.95 1.40 1.39", "Cu 0.85 3.53 1.36", "Cu 0.80 1.32 3.49", "Cu -1.77 1.64 1.68"]}, "Bader_charges_and_volumes_in_r²SCAN": "Ca +1.51 e and 11.8 Å³; Cu +0.46 e and 12.6 Å³; Cu +0.46 e and 12.5 Å³", "elastic_dipole_eV": {"r²SCAN": [1.3, -2.6, -2.8, 1.5, 2.0, 2.1], "PBEsol": [-0.2, -3.8, -4.0, 1.6, 2.2, 2.4]}, "relaxation_volume_Å3": {"r²SCAN": -1.7, "PBEsol": -3.2}, "relaxation_volume_with_the_Fermi_level_at_the_conduction_band_Å3": {"r²SCAN": 4.2, "PBEsol": 2.6}}, "hop": {"largest_moves_between_its_ends": "Cu by (1.8, 0.2, -0.8) Å, Ca by (0.2, -1.1, 0.3) Å and Cu by (-0.3, -0.1, 0.8) Å", "barrier_eV": {"r²SCAN": 0.26, "PBEsol": 0.18}, "migration_dipole_eV": {"r²SCAN": [-5.9, -9.7, -9.9, 1.5, 2.0, 2.1], "PBEsol": [-5.9, -9.5, -9.7, 1.6, 2.2, 2.4]}, "migration_volume_Å3": {"r²SCAN": -10.7, "PBEsol": -10.2}, "slopes_of_the_barrier": {"meV_per_%_of_biaxial_strain": {"(0 0 1)": {"r²SCAN": -18, "PBEsol": -16}, "(0 1 0)": {"r²SCAN": -12, "PBEsol": -12}, "(1 0 0)": {"r²SCAN": 94, "PBEsol": 89}}, "meV_per_%_of_strain_under_uniaxial_stress": {"[1 1 0]": {"r²SCAN": -38, "PBEsol": -43}, "[1 0 1]": {"r²SCAN": -35, "PBEsol": -39}, "[1 0 -1], [1 -1 0]": {"r²SCAN": 30, "PBEsol": 37}, "[0 1 1]": {"r²SCAN": -4, "PBEsol": -14}, "[0 1 -1]": {"r²SCAN": 43, "PBEsol": 40}}}, "classical_rates_with_an_assumed_prefactor_of_1e13_per_s": {"at_400_°C": {"log10_of_hops_per_s": {"r²SCAN": 11.0, "PBEsol": 11.7}, "factor_at_1_GPa_of_pressure": {"r²SCAN": 3.2, "PBEsol": 3.0}, "range_of_the_methods_in_decades": 0.6}}}, "agreement_of_the_methods": "Each of the defect's volumes and slopes has 2 to 4 methods. Of the 13 that aren't close to zero, they agree on every sign, and their range is a median 12% of the largest size.", "series_in_r²SCAN": {"hydrostatic_pressure": {"volume_change_%": [-1.5, 0.0, 1.5], "pressure_GPa": [1.99, 0.0, -1.85], "lowest_form": {"mean_distance_from_Ca_to_its_4_nearest_O_Å": [2.269, 2.292, 2.316]}, "saddle": {"mean_distance_from_Ca_to_its_3_nearest_O_Å": [2.237, 2.252, null]}, "barrier_eV": [0.126, 0.261, null]}, "biaxial_strain_on_(0 0 1)_unless_another_is_named": {"strain_%": [-2.0, -1.0, 0.0, 1.0, 2.0], "stress_GPa": [-0.95, -0.48, 0.0, 0.48, 0.97], "volume_change_per_unit_strain": 0.25, "lowest_form": {"plane": ["(0 1 0)", "(0 1 0)", null, "(0 0 1)", "(0 0 1)"], "mean_distance_from_Ca_to_its_4_nearest_O_Å": [2.28, 2.286, 2.292, 2.295, 2.298]}, "saddle": {"plane": ["(1 0 0)", "(1 0 0)", null, "(0 0 1)", "(0 0 1)"], "mean_distance_from_Ca_to_its_3_nearest_O_Å": [2.259, 2.255, 2.252, 2.258, 2.265]}, "barrier_eV": [0.087, 0.174, 0.261, 0.216, 0.206]}, "uniaxial_stress_along_[1 1 0]_unless_another_is_named": {"strain_%": [-1.0, 0.0, 1.0], "stress_GPa": [-0.2, 0.0, 0.2], "volume_change_per_unit_strain": 0.05, "lowest_form": {"direction": ["[1 0 -1]", null, "[0 1 1]"], "mean_distance_from_Ca_to_its_4_nearest_O_Å": [2.289, 2.292, 2.294]}, "saddle": {"direction": ["[0 1 -1]", null, "[1 1 0]"], "mean_distance_from_Ca_to_its_3_nearest_O_Å": [2.255, 2.252, 2.254]}, "barrier_eV": [0.237, 0.261, 0.191]}}, "run_times": ["r²SCAN relaxation and search for lower states of the perfect supercell, in the DFT code (120 atoms): 319 s on 8 vCPUs (AMD EPYC).", "r²SCAN relaxation and search for lower states, in the DFT code (121 atoms): 970 s on 8 vCPUs (Intel Xeon).", "r²SCAN relaxations and searches for lower states under strain of the perfect supercell, in the DFT code, 8 runs (120 atoms): 534 to 1,272 s each on 8 vCPUs (AMD EPYC, Intel Xeon).", "r²SCAN relaxations and searches for lower states under strain, in the DFT code (121 atoms): 3,626 s on 8 vCPUs (Intel Xeon).", "r²SCAN saddle search and search for lower states, in the DFT code (121 atoms): 984 s on 8 vCPUs (AMD EPYC).", "r²SCAN saddle searches and searches for lower states under strain, in the DFT code (121 atoms): 4,809 s on 8 vCPUs (AMD EPYC).", "HSE06 relaxation and search for lower states of the perfect supercell, in the DFT code (120 atoms): 37 s on one H200.", "HSE06 relaxation and search for lower states, in the DFT code (121 atoms): 50 s on one H100.", "HSE06 saddle search and search for lower states, in the DFT code (121 atoms): 98 s on one H100.", "PBEsol relaxation and search for lower states of the perfect supercell, in the DFT code (120 atoms): 108 s on 8 vCPUs (AMD EPYC).", "PBEsol relaxation and search for lower states, in the DFT code (121 atoms): 634 s on 8 vCPUs (Intel Xeon).", "PBEsol saddle search and search for lower states, in the DFT code (121 atoms): 154 s on 8 vCPUs (AMD EPYC).", "DD-r²SCAN relaxation and search for lower states of the perfect supercell, in the DFT code (120 atoms): 50 s on one H100.", "DD-r²SCAN relaxation and search for lower states, in the DFT code (121 atoms): 63 s on one H100.", "DD-r²SCAN saddle search and search for lower states, in the DFT code (121 atoms): 157 s on one H100."]}